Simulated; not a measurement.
{"series": "Selective deposition: a layer of each inhibitor on aminated monoclinic HfO₂(001), with 3.8 bridging NH₂ and 3.8 bridging OH per nm²", "what_changes": "the inhibitor", "about": "These values are gathered from the members' own records, and the series may have further members that aren't given here. A pair of members is compared in the methods that have both. The methods disagree on it if two put it in opposite orders, each by more than any stated margin, and it's otherwise too close to tell if one is within that margin. Signs are counted likewise. A percentage is null where the mean size is within the margin. Agreement between methods doesn't show that they're right.", "quantities": [{"quantity": "the energy of adding the first molecule, in eV", "methods_and_checks": ["Plane-wave PAW DFT on slabs in the DFT code, with no zero-point terms. Learned potentials proposed the packings, r²SCAN+rVV10 relaxed them, and any other method is a single point on those. Each energy is that of its own equation, and the full layer is by our own criterion. A lower packing may exist. This method's transition states missed our check against measurements: r²SCAN+rVV10 put 18 of 19, mostly of small molecules on silicon and metals, lower against the gas than experiments do, and was off by 0.38 eV on average (76% of their mean size, or 3.7 decades in a rate at 250 °C), and rev-vdW-DF2 by 0.30 eV (59%). A second check judged r²SCAN+rVV10's mean errors by pass marks that we fixed beforehand. Its measurements are mostly of small molecules, and its desorptions mostly of weakly bound ones, near 200 K. The 55 free-energy barriers to desorption from metals were 22% off, mostly too high, which passes, but is no better than guessing one value for all (rev-vdW-DF2 was 30% off, mostly too low, and misses). Without Au and Ag r²SCAN+rVV10's error is 32%, which would miss. The 31 on bare oxides and graphite were 18% off, which passes (rev-vdW-DF2 was 29% off, and misses). The 20 prefactors of desorption were 1.5 decades off, mostly too high, which only just passes, but is no better than guessing one value for all. The 16 free-energy barriers to a first reaction on metals were 26% off, mostly too low, which misses (rev-vdW-DF2 was 26% off, mostly too low, and misses). The 14 free-energy barriers to a layer's decomposition on metals were 51% off, mostly too high, which misses, and is no better than guessing one value for all (rev-vdW-DF2 was 50% off, and misses). The worst was four times too high, in a perfect layer that left its fragments no free site, and 3 more layers gave no value. The 10 chances that a precursor reacts at a collision were 4.2 decades off, too high in 8, which misses, and is no better than guessing one value for all (rev-vdW-DF2 was 4.0 decades off, too high in 8, and misses). About half of those references are our estimates from the dose that saturates a face, whereas the calculation is for its best site. The 12 chances that H₂ or CH₄ reacts at a collision with a metal were 1.6 decades off, too high in 12, which passes (rev-vdW-DF2 was 1.0 decades off, too high in 10, and passes). The 43 full layers' densities were 27% off, which misses. On metals the outcome was right for 42 of 43 molecules that react on heating, and 18 of 27 that leave whole, which misses. Another 5 of its slowest cases hadn't ended. No rate was checked for a precursor of Mo, Ru or Hf, on a native oxide, or for any precursor on a layer. These are calculated steps on ideal slabs, and no forecast of whether or where a film grows, even where the methods agree. A rule that we built on such steps called 22 of 50 published cases of selective deposition rightly (44%), where always saying “no selectivity” gets 25."], "members": [{"member": "BuSH [butanethiol]", "note": "BuSH + NH₂* → C₄H₉S* + NH₃, up to 3.8 per nm².", "r²SCAN+rVV10": -0.26, "rev-vdW-DF2": -0.2, "optB88-vdW": -0.31, "HSE06-D3(BJ)": -0.44, "ωB97M-V": -0.27}, {"member": "aniline", "note": "aniline + NH₂* → C₆H₆N* + NH₃, up to 3.8 per nm².", "r²SCAN+rVV10": -0.04, "rev-vdW-DF2": 0.01, "optB88-vdW": -0.08, "HSE06-D3(BJ)": -0.16, "ωB97M-V": -0.08}], "agreement": {"margin": 0.03, "all methods": {"on_each_member's_sign": {"agree": 1, "disagree": 0, "too_close_to_tell": 1}, "on_each_pair's_order": {"agree": 1, "disagree": 0}}, "rev-vdW-DF2 against r²SCAN+rVV10": {"on_each_member's_sign": {"agree": 1, "disagree": 0, "too_close_to_tell": 1}, "on_each_pair's_order": {"agree": 1, "disagree": 0}, "mean_difference": 0.055, "mean_absolute_difference_as_percent_of_the_mean_size": 36.7, "mean_absolute_difference_in_changes_between_members_as_percent_of_their_mean_size": 4.5}, "optB88-vdW against r²SCAN+rVV10": {"on_each_member's_sign": {"agree": 2, "disagree": 0}, "on_each_pair's_order": {"agree": 1, "disagree": 0}, "mean_difference": -0.045, "mean_absolute_difference_as_percent_of_the_mean_size": 30.0, "mean_absolute_difference_in_changes_between_members_as_percent_of_their_mean_size": 4.5}, "HSE06-D3(BJ) against r²SCAN+rVV10": {"on_each_member's_sign": {"agree": 2, "disagree": 0}, "on_each_pair's_order": {"agree": 1, "disagree": 0}, "mean_difference": -0.15, "mean_absolute_difference_as_percent_of_the_mean_size": 100.0, "mean_absolute_difference_in_changes_between_members_as_percent_of_their_mean_size": 27.3}, "ωB97M-V against r²SCAN+rVV10": {"on_each_member's_sign": {"agree": 2, "disagree": 0}, "on_each_pair's_order": {"agree": 1, "disagree": 0}, "mean_difference": -0.025, "mean_absolute_difference_as_percent_of_the_mean_size": 16.7, "mean_absolute_difference_in_changes_between_members_as_percent_of_their_mean_size": 13.6}}}, {"quantity": "the mean energy of adding a molecule, up to the full layer, in eV", "methods_and_checks": ["Plane-wave PAW DFT on slabs in the DFT code, with no zero-point terms. Learned potentials proposed the packings, r²SCAN+rVV10 relaxed them, and any other method is a single point on those. Each energy is that of its own equation, and the full layer is by our own criterion. A lower packing may exist. This method's transition states missed our check against measurements: r²SCAN+rVV10 put 18 of 19, mostly of small molecules on silicon and metals, lower against the gas than experiments do, and was off by 0.38 eV on average (76% of their mean size, or 3.7 decades in a rate at 250 °C), and rev-vdW-DF2 by 0.30 eV (59%). A second check judged r²SCAN+rVV10's mean errors by pass marks that we fixed beforehand. Its measurements are mostly of small molecules, and its desorptions mostly of weakly bound ones, near 200 K. The 55 free-energy barriers to desorption from metals were 22% off, mostly too high, which passes, but is no better than guessing one value for all (rev-vdW-DF2 was 30% off, mostly too low, and misses). Without Au and Ag r²SCAN+rVV10's error is 32%, which would miss. The 31 on bare oxides and graphite were 18% off, which passes (rev-vdW-DF2 was 29% off, and misses). The 20 prefactors of desorption were 1.5 decades off, mostly too high, which only just passes, but is no better than guessing one value for all. The 16 free-energy barriers to a first reaction on metals were 26% off, mostly too low, which misses (rev-vdW-DF2 was 26% off, mostly too low, and misses). The 14 free-energy barriers to a layer's decomposition on metals were 51% off, mostly too high, which misses, and is no better than guessing one value for all (rev-vdW-DF2 was 50% off, and misses). The worst was four times too high, in a perfect layer that left its fragments no free site, and 3 more layers gave no value. The 10 chances that a precursor reacts at a collision were 4.2 decades off, too high in 8, which misses, and is no better than guessing one value for all (rev-vdW-DF2 was 4.0 decades off, too high in 8, and misses). About half of those references are our estimates from the dose that saturates a face, whereas the calculation is for its best site. The 12 chances that H₂ or CH₄ reacts at a collision with a metal were 1.6 decades off, too high in 12, which passes (rev-vdW-DF2 was 1.0 decades off, too high in 10, and passes). The 43 full layers' densities were 27% off, which misses. On metals the outcome was right for 42 of 43 molecules that react on heating, and 18 of 27 that leave whole, which misses. Another 5 of its slowest cases hadn't ended. No rate was checked for a precursor of Mo, Ru or Hf, on a native oxide, or for any precursor on a layer. These are calculated steps on ideal slabs, and no forecast of whether or where a film grows, even where the methods agree. A rule that we built on such steps called 22 of 50 published cases of selective deposition rightly (44%), where always saying “no selectivity” gets 25."], "members": [{"member": "BuSH [butanethiol]", "note": "BuSH + NH₂* → C₄H₉S* + NH₃, up to 3.8 per nm².", "r²SCAN+rVV10": -0.38, "rev-vdW-DF2": -0.35, "optB88-vdW": -0.48, "HSE06-D3(BJ)": -0.58, "ωB97M-V": -0.43}, {"member": "aniline", "note": "aniline + NH₂* → C₆H₆N* + NH₃, up to 3.8 per nm².", "r²SCAN+rVV10": -0.12, "rev-vdW-DF2": -0.08, "optB88-vdW": -0.23, "HSE06-D3(BJ)": -0.26, "ωB97M-V": -0.21}], "agreement": {"margin": 0.03, "all methods": {"on_each_member's_sign": {"agree": 2, "disagree": 0}, "on_each_pair's_order": {"agree": 1, "disagree": 0}}, "rev-vdW-DF2 against r²SCAN+rVV10": {"on_each_member's_sign": {"agree": 2, "disagree": 0}, "on_each_pair's_order": {"agree": 1, "disagree": 0}, "mean_difference": 0.035, "mean_absolute_difference_as_percent_of_the_mean_size": 14.0, "mean_absolute_difference_in_changes_between_members_as_percent_of_their_mean_size": 3.8}, "optB88-vdW against r²SCAN+rVV10": {"on_each_member's_sign": {"agree": 2, "disagree": 0}, "on_each_pair's_order": {"agree": 1, "disagree": 0}, "mean_difference": -0.105, "mean_absolute_difference_as_percent_of_the_mean_size": 42.0, "mean_absolute_difference_in_changes_between_members_as_percent_of_their_mean_size": 3.8}, "HSE06-D3(BJ) against r²SCAN+rVV10": {"on_each_member's_sign": {"agree": 2, "disagree": 0}, "on_each_pair's_order": {"agree": 1, "disagree": 0}, "mean_difference": -0.17, "mean_absolute_difference_as_percent_of_the_mean_size": 68.0, "mean_absolute_difference_in_changes_between_members_as_percent_of_their_mean_size": 23.1}, "ωB97M-V against r²SCAN+rVV10": {"on_each_member's_sign": {"agree": 2, "disagree": 0}, "on_each_pair's_order": {"agree": 1, "disagree": 0}, "mean_difference": -0.07, "mean_absolute_difference_as_percent_of_the_mean_size": 28.0, "mean_absolute_difference_in_changes_between_members_as_percent_of_their_mean_size": 15.4}}}]}